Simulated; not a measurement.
{"formula": "V10Mo", "space_group": "C2/m", "property": "electric field gradients and quadrupole couplings", "method": {"name": "r²SCAN", "program": "dft", "known_error": "In our tests on 74 crystals, none a known magnet or with a U, 83 quadrupole couplings lay typically 10% from the measured ones, but small ones can be far off, and in four salts with nearly degenerate d orbitals Fe's Mössbauer splittings were mostly 1.6 to 3 times too large."}, "notes": ["The gradients are for atoms at rest. Vzz is the tensor's principal value of largest size. A coupling is the size of eQVzz/h, for the isotope's tabulated quadrupole moment Q (Stone, IAEA, INDC(NDS)-0833, 2021). A site's number counts its element's sites in the structure's order.", "The gradients are those of the magnetic state, whose order, uneven filling of the orbitals or slight distortion can give a site a gradient or an asymmetry that the structure's symmetry forbids. Where it makes a site's atoms differ, the largest is given. An NQR line leaves out the hyperfine field of that order, which would split it."], "caution": "Some of these results are doubtful; see the notes after them.", "values": {"sites": {"V1": {"Vzz_1e21_V_per_m2": -0.3, "asymmetry": 0.74, "Vzz_axis": "at 80° to its shortest bond (to V)", "isotope": "51V", "quadrupole_coupling_size_MHz": 0.379, "highest_NQR_line_MHz": 0.077}, "V2": {"Vzz_1e21_V_per_m2": 0.26, "asymmetry": 0.31, "Vzz_axis": "at 27° to its shortest bond (to V)", "isotope": "51V", "quadrupole_coupling_size_MHz": 0.324, "highest_NQR_line_MHz": 0.069}, "V3": {"Vzz_1e21_V_per_m2": -0.31, "asymmetry": 0.54, "Vzz_axis": "along b", "isotope": "51V", "quadrupole_coupling_size_MHz": 0.384, "highest_NQR_line_MHz": 0.08}, "V4": {"Vzz_1e21_V_per_m2": -0.36, "asymmetry": 0.11, "Vzz_axis": "towards a neighbouring V", "isotope": "51V", "quadrupole_coupling_size_MHz": 0.454, "highest_NQR_line_MHz": 0.097}, "V5": {"Vzz_1e21_V_per_m2": -0.96, "asymmetry": 0.36, "Vzz_axis": "towards a neighbouring V", "isotope": "51V", "quadrupole_coupling_size_MHz": 1.2, "highest_NQR_line_MHz": 0.254}, "Mo": {"Vzz_1e21_V_per_m2": 1.75, "asymmetry": 0.35, "isotope": "95Mo", "quadrupole_coupling_size_MHz": 0.932, "highest_NQR_line_MHz": 0.273}}}, "structure": {"cell": {"a": 12.349, "b": 4.245, "c": 6.571, "beta": 119.79}, "sites": [["V", "4i", 0.0897, 0, 0.4514], ["V", "4i", 0.1831, 0, 0.9079], ["V", "4i", 0.2763, 0, 0.3705], ["V", "4i", 0.3639, 0, 0.8183], ["V", "4i", 0.4522, 0, 0.2776], ["Mo", "2a", 0, 0, 0]], "relaxed_in": "r²SCAN", "starting_structure": "a guess, made by putting other elements into another crystal's structure, and relaxing or resizing it with learned potentials"}, "ground_state": {"method": "r²SCAN", "program": "dft", "energy_above_hull_meV_per_atom": 11, "magnetic_order": "antiferromagnetic", "kind_of_order_is_decided_in_this_method": false}, "notes_on_the_results": {"notes": ["At V1, a coarser mesh of k-points changes the gradient by 9%.", "At V2, a coarser mesh of k-points changes the gradient by 8%.", "At V3, a coarser mesh of k-points changes the gradient by 8%.", "By Löwdin's projections, V3's d orbitals hold 4.00 electrons, and dxy + dx²−y² − (dxz + dyz)/2 − dz² is +0.02, with z along the axis of Vzz; V4's d orbitals hold 4.00 electrons, and dxy + dx²−y² − (dxz + dyz)/2 − dz² is −0.03, with z along the axis of Vzz; V5's d orbitals hold 4.01 electrons, and dxy + dx²−y² − (dxz + dyz)/2 − dz² is −0.03, with z along the axis of Vzz. These counts move charge from anions to cations, so they compare only between sites with like neighbours, and to about 0.03 electron. A positive imbalance makes Vzz more positive, but uneven p orbitals, which aren't counted, often outweigh it.", "At Mo, a coarser mesh of k-points may change the gradient by up to a quarter, or by 0.04 × 10²¹ V/m² where it is small.", "The remaining notes are on the crystal's structure and ground state.", "The magnetic order is undecided, since the lowest states are too close to rank with confidence. DFT often gives a metal weak moments that the real one lacks, so this one's may not be real."]}, "run_times": {"this_property": ["r²SCAN single point with electric field gradients, 2 runs (22 atoms, spin-polarised): 2.1 min (320 k-points) and 3.5 min (675 k-points) on 16 vCPUs (AMD EPYC).", "r²SCAN single point (22 atoms, 320 k-points, spin-polarised): 2.6 min on 16 vCPUs (AMD EPYC).", "Together these used 2.2 vCPU-hours."]}}